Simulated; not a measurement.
{"formula": "MnTaVO6", "space_group": "P-31c", "property": "electronic permittivity and Born charges", "method": {"name": "HSE06 perturbation theory, with the ions held, on the structure from r²SCAN+U (U = 1.7 eV on Mn and 1 eV on V), in its magnetic order", "program": "dft", "known_error": "In our tests of HSE06 on 15 magnetic insulators, beside four in which it gave no value or didn't finish, the electronic permittivity was typically 6% from the measured one, and no crystal's mean error was much over 10%, except in two compounds of Eu, whose values were 20 and 51% too high."}, "notes": ["The indices and the reflectance, at normal incidence, hold well below the gap and above the vibrations, and the polarisability is by Clausius and Mossotti's relation. A single permittivity is a mean over directions, and the single index and the reflectance follow from the mean electronic permittivity. The principal indices are listed lowest first, and the birefringence is their spread.", "Tensors have x along a and y in the plane of a and b, and a Born tensor is that of the atom at its site's listed position, with a row for each direction of the field.", "The values leave out spin–orbit coupling.", "The remaining notes are on the crystal's structure and ground state.", "In our tests on oxides of divalent Mn or Ni, the gap in r²SCAN with a U was mostly too narrow, by up to 1.8 eV.", "r²SCAN+U can choose the wrong magnetic order, or give one to a crystal that really has none."], "caution": "Some of these results are doubtful; see the notes after them.", "values": {"electronic_permittivity": 6.36, "refractive_index": 2.52, "principal_refractive_indices": [2.285, 2.633, 2.633], "birefringence": 0.349, "reflectance_below_the_gap": 0.187, "electronic_polarisability_Å3_per_formula_unit": 15.3, "electronic_permittivity_tensor": [[6.93, 0, 0], [0, 6.93, 0], [0, 0, 5.22]], "born_charges_e": [{"site": "Mn", "mean": 2.84, "tensor": [[2.68, -0.24, 0], [0.24, 2.68, 0], [0, 0, 3.16]]}, {"site": "Ta", "mean": 6.47, "tensor": [[8.23, 0, 0], [0, 8.23, 0], [0, 0, 2.95]]}, {"site": "V", "mean": 7.25, "tensor": [[8.42, 0, 0], [0, 8.42, 0], [0, 0, 4.92]]}, {"site": "O", "mean": -2.76, "tensor": [[-3.71, -1.17, 0.21], [-1.2, -2.73, -0.84], [0.04, -0.84, -1.84]]}]}, "structure": {"cell": {"a": 5.039, "c": 9.114}, "sites": [["Mn", "2b", 0, 0, 0], ["Ta", "2c", "1/3", "2/3", 0.25], ["V", "2d", "2/3", "1/3", 0.25], ["O", "12i", 0.0147, 0.3644, 0.6356]], "relaxed_in": "r²SCAN+U (U = 1.7 eV on Mn and 1 eV on V)", "starting_structure": "a calculated one from the Alexandria database"}, "ground_state": {"method": "r²SCAN+U", "program": "dft", "energy_above_hull_meV_per_atom": 89, "magnetic_order": "antiferromagnetic"}, "notes_on_the_results": {"notes": ["Where the gap without exact exchange is narrow or closed, as it is here, HSE06's electronic permittivity can be far off.", "The structure's stability wasn't tested in HSE06. In r²SCAN+U a vibration at Γ is imaginary, at 139i cm⁻¹.", "The remaining notes are on the crystal's structure and ground state.", "In rougher runs, whose k-points may differ, another magnetic order lies only 1.7 meV per Mn above the one that is given, and has a gap in r²SCAN+U that is about 0.3 eV narrower."]}, "run_times": {"this_property": ["HSE06 single point (18 atoms, 48 k-points, spin-polarised): 19 s on 16 vCPUs (AMD EPYC).", "HSE06 DFPT permittivity and Born charges with their ground state (18 atoms, 48 k-points, further k-points of its own for the field's response, spin-polarised): 2.4 min on 32 vCPUs (AMD EPYC).", "Together these used 81 vCPU-minutes."]}}